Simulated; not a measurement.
{"series": "SiH2I2* → SiH2I* + I* on CoSi(100)", "what_changes": "the layer that covers the face", "about": "These values are gathered from the members' own records, and the series may have further members that aren't given here. A pair of members is compared in the methods that have both. The methods disagree on it if two put it in opposite orders, each by more than any stated margin, and it's otherwise too close to tell if one is within that margin. Signs are counted likewise. A percentage is null where the mean size is within the margin. Agreement between methods doesn't show that they're right.", "quantities": [{"quantity": "the top above the free molecule, in eV", "methods_and_checks": ["Plane-wave PAW DFT. rev-vdW-DF2 made the structures and vibrations, from starts that learned potentials proposed, and r²SCAN+rVV10, optB88-vdW and RPBE are single points on those structures. optB88-vdW is close kin to rev-vdW-DF2, so their agreement shows little. RPBE has no dispersion, so it binds large fragments too weakly, to the slab and to each other. A star marks what is adsorbed. Energies are electronic, with no zero-point energy unless they say so. PET-MAD ran with D3 dispersion. A covered cell keeps its whole layer, and no barrier to getting through that is counted. Against 15 barriers of small molecules on Ru, Rh, Ir and NiAl, derived from measurements (three are those of functionals that match molecular beams, one of them RPBE), the mean absolute error was 0.41 eV (46% of the mean size) in rev-vdW-DF2, 0.50 (55%) in r²SCAN+rVV10, 0.35 (39%) in optB88-vdW and 0.16 (18%) in RPBE. On average rev-vdW-DF2 put the 7 from the gas 0.56 eV (77%) too low, the 5 splittings on the surface 0.29 eV (31%) too low and the 3 recombinations 0.28 eV (22%) too high. In rev-vdW-DF2, 29 differences between them of over 0.2 eV (0.87 on average) were 58% off, and 86% had the right sign. So rev-vdW-DF2 missed our pass mark (0.2 eV and 25%, with differences under 50% off and 85% right in sign). RPBE met it. Trends between faces are barely tested. No measured case had a halogen, a precursor or a large ligand, or was on Mo or a silicide. That check is of clean faces. Among spectators only two values were checked, water's binding among O on Ru and CO's barrier to burning among O on Rh (with 0.44 of a layer, against the measured 0.5), and the mean absolute error was 0.18 eV (20% of the mean size) in rev-vdW-DF2, 0.33 (37%) in r²SCAN+rVV10, 0.18 (21%) in optB88-vdW and 0.27 (30%) in RPBE. These are too few for a pass."], "members": [{"member": "none", "rev-vdW-DF2": -2.4, "r²SCAN+rVV10": -2.6, "optB88-vdW": -2.3, "RPBE": -1.1}, {"member": "iPr-dad*, 1 in the cell, or 0.6 a nm² (iPr-dad is 1,4-diisopropyl-1,4-diazabutadiene, C8H16N2)", "note": "Its own record lists doubts.", "rev-vdW-DF2": -2.49, "r²SCAN+rVV10": -2.71, "optB88-vdW": -2.4, "RPBE": -0.9}, {"member": "iPr-amd*, 2 in the cell, or 1.3 a nm² (iPr-amd is N,N'-diisopropylacetamidinate, C8H17N2)", "note": "Its own record lists doubts.", "r²SCAN+rVV10": -1.66, "optB88-vdW": -1.51, "RPBE": 0.38}, {"member": "(Cp)*, 3 in the cell, or 1.9 a nm² (Cp is cyclopentadienyl, C5H5)", "note": "Its own record lists doubts.", "rev-vdW-DF2": -1.84, "r²SCAN+rVV10": -2.02, "optB88-vdW": -1.84, "RPBE": -0.49}, {"member": "(EtCp)*, 3 in the cell, or 1.9 a nm² (EtCp is ethylcyclopentadienyl, C7H9)", "note": "Its own record lists doubts.", "rev-vdW-DF2": -1.62, "r²SCAN+rVV10": -1.74, "optB88-vdW": -1.67, "RPBE": -0.14}, {"member": "acac*, 4 in the cell, or 2.6 a nm² (acac is acetylacetonate, C5H7O2)", "note": "Its own record lists doubts.", "rev-vdW-DF2": -0.85, "r²SCAN+rVV10": -0.9, "optB88-vdW": -1.07, "RPBE": 0.44}, {"member": "Me-amd*, 5 in the cell, or 3.2 a nm² (Me-amd is N,N'-dimethylacetamidinate, C4H9N2)", "note": "The saddle's mode hardly changes the reacting Si–I distance, so it's mainly another motion, such as a turn, a slide or an approach to the slab. Its own record lists doubts. ", "rev-vdW-DF2": -0.19, "r²SCAN+rVV10": -0.26, "optB88-vdW": -0.27, "RPBE": 1.84}, {"member": "CH2CHCH2*, 4 in the cell, or 3.4 a nm²", "note": "Its own record lists doubts. ", "rev-vdW-DF2": -0.83, "r²SCAN+rVV10": -1.11, "optB88-vdW": -0.76, "RPBE": 1.33}, {"member": "CO*, 4 in the cell, or 3.4 a nm²", "note": "Its own record lists doubts.", "rev-vdW-DF2": -1.93, "r²SCAN+rVV10": -2.13, "optB88-vdW": -1.92, "RPBE": -0.7}, {"member": "PF3*, 5 in the cell, or 4.3 a nm²", "note": "On the lowest proposed path DFT couldn't converge this step's saddle, so the barrier is only an estimate, which may be too high or too low. Its own record lists doubts.", "rev-vdW-DF2": 0.32, "r²SCAN+rVV10": -0.03, "optB88-vdW": 0.35, "RPBE": 2.58}, {"member": "I*, 6 in the cell, or 5.1 a nm²", "note": "On the lowest proposed path DFT couldn't converge this step's saddle, so the barrier is only an estimate, which may be too high or too low. Its own record lists doubts. ", "rev-vdW-DF2": 0.83, "r²SCAN+rVV10": 0.85, "optB88-vdW": 0.97, "RPBE": 2.89}, {"member": "Cl*, 10 in the cell, or 8.5 a nm²", "note": "Its own record lists doubts. ", "rev-vdW-DF2": 1.88, "r²SCAN+rVV10": 1.99, "optB88-vdW": 2.08, "RPBE": 4.02}, {"member": "Si*, 16 in the cell, or 13.7 a nm²", "note": "Its own record lists doubts.", "rev-vdW-DF2": -0.34, "r²SCAN+rVV10": -0.26, "optB88-vdW": -0.34, "RPBE": 0.81}, {"member": "Co*, 24 in the cell, or 20.5 a nm²", "note": "Its own record lists doubts.", "rev-vdW-DF2": -1.4, "optB88-vdW": -1.37, "RPBE": 0.08}]}]}